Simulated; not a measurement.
{"formula": "Cs2Mn3S4", "space_group": "C222", "property": "band gap", "method": {"name": "HSE06, without phonons or spin–orbit coupling", "program": "dft", "known_error": "In our tests on 44 magnetic insulators of 3d metals, HSE06 missed the measured gap, mostly an edge of absorption, by 0.7 eV on average, and was usually too wide."}, "notes": ["The least direct gap is taken within one spin.", "Excitations within a partly filled d shell can absorb light far below this gap.", "Coordinates of k are in the reciprocal axes of the conventional cell.", "The remaining notes are on the crystal's structure and ground state.", "r²SCAN+rVV10 can choose the wrong magnetic order, or give one to a crystal that really has none."], "values": {"band_gap_eV": 3.18, "gap_type": "between opposite spins", "valence_top_at": "Γ", "conduction_bottom_at": "Γ", "least_direct_gap_eV": 3.38, "least_direct_gap_at": "zone-boundary point k = (0, 1, 0)"}, "structure": {"cell": {"a": 5.734, "b": 14.011, "c": 5.732}, "sites": [["Cs", "4k", 0.25, 0.25, 0.2572], ["Mn", "2a", 0, 0, 0], ["Mn", "2b", 0, 0.5, 0], ["Mn", "2c", 0.5, 0, 0.5], ["S", "8l", 0.2398, 0.4058, 0.7607]], "relaxed_in": "r²SCAN+rVV10", "starting_structure": "a calculated one from the Alexandria database"}, "ground_state": {"method": "r²SCAN+rVV10", "program": "dft", "energy_above_hull_meV_per_atom": 12, "band_gap_eV": 1.94, "magnetic_order": "ferrimagnetic"}, "notes_on_the_results": {"notes": ["The valence top is in the majority spin, and the conduction bottom in the other.", "The remaining notes are on the crystal's structure and ground state.", "The crystal lies 12 meV per atom above another structure of this formula, a measured one (COD 1539883) in space group Ibam."]}, "run_times": {"this_property": ["HSE06 single point with band energies (9 atoms, 36 k-points, bands at 4 k-points, spin-polarised): 28 s on 16 vCPUs (Intel Xeon)."]}}